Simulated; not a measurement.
{"formula": "Ga5Sn4", "space_group": "I4/mmm", "property": "Bader charges", "method": {"name": "r²SCAN, with Bader's analysis of the density", "program": "our DFT code", "known_error": "In our tests on over 100 crystals, our DFT code's and VASP's mean charges of an element differed by 0.01 e in the median, and by about 0.3 e at most, in perchlorates, where our DFT code's match a calculation with all the electrons."}, "notes": ["A Bader charge is not an oxidation state: in a salt it's usually smaller, and in an alloy it also counts how the atoms share the space.", "Our own script averages the atoms' charges, and gives any maximum of the density on a bond between two like atoms of a non-metal or metalloid to those atoms.", "Electrons between the atoms, as in an electride, count as an atom's unless the density has a maximum there.", "The values leave out spin–orbit coupling.", "The remaining notes are on the crystal's structure and ground state.", "r²SCAN puts grey tin, the reference for Sn, about 0.1 eV per atom too far below white tin, the metal (against the real difference in Mehl et al., arXiv:2010.07168). So a metal's formation energy can be about 0.1 eV too high for each Sn atom, as our fit to measured intermetallics also finds, with a wide scatter. That changes its energy above the hull only where elemental Sn is a competing phase."], "structure": {"cell": {"a": 9.956, "c": 4.057}, "sites": [["Ga", "2a", 0, 0, 0], ["Ga", "8h", 0.3425, 0.3425, 0], ["Sn", "8i", 0.3162, 0, 0]], "relaxed_in": "r²SCAN", "starting_structure": "a calculated one from the Alexandria database"}, "values": {"mean_charges_e": {"Ga": -0.04, "Sn": 0.05}, "mean_basin_volumes_Å3": {"Ga": 19.9, "Sn": 25.4}}, "ground_state": {"method": "r²SCAN", "program": "our DFT code", "energy_above_hull_meV_per_atom": 216, "magnetic_order": "none"}, "run_times": {"this_property": ["Our DFT code, r²SCAN single point with Bader charges (9 atoms, 648 k-points): 64 s on 4 vCPUs (Intel Xeon)."]}}